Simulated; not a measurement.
{"formula": "CsSmSiS4", "space_group": "P2_12_12_1", "property": "point defect", "of": {"defect": "P on Si's site"}, "method": {"name": "r²SCAN+rVV10 supercell at one k-point, searched from several starting structures in PBEsol, corrected for its size, and set against HSE06's band edges", "program": "VASP 6.6.1, with our DFT code for the band edges and the permittivity, and pydefect 0.10.1 for the correction"}, "notes": ["Charges from +1 to −1 were calculated, in a supercell of 112 atoms whose images lie 13.4 Å apart. There, at one mean-value k-point, away from Γ, VASP relaxed eleven defect structures with PBEsol, and then, with r²SCAN+rVV10, the best at each charge that the defect held. A relaxation stops, often at its first step in the second functional, once it is predicted to gain under 4 meV more in the first or 8 meV in the second, and that gain is counted. One that runs out of steps may have up to 50 meV left. The size correction (after Kumagai and Oba) uses a static permittivity of 6.3 to 11.0 by axis.", "The competing phases have Sm only as trivalent, so a real phase with another valence could raise the defect's least cost.", "The remaining notes are on the crystal's structure and ground state.", "Sm is calculated as trivalent, with its 4f electrons held in the core, so their moment and levels are left out. Its PAW file is pslibrary's, regenerated with an added f projector that was set by agreement with VASP.", "Sm's empty 4f level may really lie below the conduction band, and narrow the gap.", "The gap in r²SCAN+rVV10 is usually too narrow, unless a real 4f level lies inside it."], "caution": "Some of these results are doubtful; see the notes after them.", "values": {"host_band_gap_eV": 3.82, "stable_charges": [1, -1], "transition_levels": [{"charges": "+1/-1", "above_valence_band_eV": 2.74, "below_conduction_band_eV": 1.08}], "formation_energy_with_fermi_level_at_valence_band_top_eV": {"+1": -1.66, "0": 1.29, "-1": 3.83}, "formation_energy_with_fermi_level_in_mid_gap_eV": 0.25, "growth_for_these_energies": {"favours_the_defect": "most", "chemical_potentials_from_elements_at_0_K_eV": {"P": 0.0, "Si": -1.54}, "in_equilibrium_with": ["elemental P", "solid Sm₂S₃ from the Materials Project", "solid SmPS₄ from the Materials Project", "solid Cs₃SmP₂S₈ from the Materials Project"]}, "capture_of_a_carrier": {"charge_before": -1, "captures": "hole", "zero_phonon_line_eV": 2.53, "relaxation_energy_eV": 0.96, "mean_phonon_energy_meV": 26, "huang_rhys_factor": 36.9, "classical_barrier_to_nonradiative_capture_eV": 0.64, "emission_peak_if_radiative_eV": 1.57, "emission_width_at_300_K_eV": 0.55}}, "structure": {"cell": {"a": 6.378, "b": 6.708, "c": 17.629}, "sites": [["Cs", "4a", -0.0032, 0.0098, 0.0325], ["Sm", "4a", 0.2069, 0.5164, 0.728], ["Si", "4a", 0.2109, 0.0182, 0.3353], ["S", "4a", 0.0517, 0.5147, 0.0933], ["S", "4a", 0.0698, 0.7489, 0.8564], ["S", "4a", 0.1061, 0.246, 0.8482], ["S", "4a", 0.1181, 0.0651, 0.221]], "relaxed_in": "r²SCAN+rVV10", "starting_structure": "a measured one from the Crystallography Open Database"}, "ground_state": {"method": "r²SCAN+rVV10", "program": "our DFT code", "energy_above_hull_meV_per_atom": 0, "magnetic_order_without_4f_moments": "none"}, "notes_on_the_results": {"notes": ["Aligned by the mean electrostatic potential, HSE06's valence-band top lies 0.41 eV below r²SCAN+rVV10's, and its conduction-band bottom 0.23 eV above r²SCAN+rVV10's, whose gap is 3.17 eV with the supercell's settings. The 4f electrons of Sm are held in the core, so any band edge, level or trapping that they would bring is left out. Unless it is said below, a deep level stays put while those edges move, so its depth changes by that edge's shift.", "The level (+1/−1) takes more than one electron at once (negative U), and there the charge 0 lies 0.21 eV higher.", "At a charge of +1, it has 4 S at 2.02 to 2.06 Å, where Si had 4 S at 2.10 to 2.13 Å. At a charge of −1, it has 3 S at 2.15 Å, where Si had 4 S at 2.10 to 2.13 Å (of which 1 S is now 2.82 Å away), and lies 0.5 Å off the site.", "At a charge of −1 the defect can capture a hole from the valence-band top, which frees 2.53 eV. The atoms then move, by 9.0 amu^½ Å in mass-weighted distance, and give 0.96 eV to phonons, so the emission peaks at 1.57 eV. Of that relaxation, 0.17 eV is the correction for the cell's size, mostly for the ions' polarisation beyond it. The motion and its forces are only those within the cell. By the forces that set off that motion, the phonons' mean energy is 26 meV, and so the Huang–Rhys factor is 37. That makes the band 0.37 eV wide at half its height in the cold, and 0.55 eV at 300 K. The two states' parabolas cross 0.64 eV up, which is the classical barrier to capture without light. Any error in HSE06's gap passes into these energies. This capture is at the level (0/−1), 2.53 eV above the valence-band top and 1.29 eV below the conduction-band bottom. That isn't among the levels above, since the state at a charge of 0 misses being stable by 0.21 eV where it comes nearest. In that state, with one unpaired electron and 65% of the atoms' spin on one P and two S, it has 4 S at 2.08 to 2.20 Å, where Si had 4 S at 2.10 to 2.13 Å. Stiff modes rule the phonons' mean energy, so the Huang–Rhys factor is a lower bound. The hole is taken from its band's edge, though by this method it first traps itself in this crystal, by 0.36 eV, which would lower the zero-phonon line by as much. In our tests in GaN, this method's emission peaks were 0.15 to 0.9 eV too low.", "With the Fermi level less than 1.66 eV above the valence-band top its energy is below zero, so it would form until it had pushed the Fermi level back.", "Only the nearest neighbours are listed, so longer bonds may be left out. HSE06 often makes so wide a gap too narrow, by a few tenths of an eV or, in the widest, by over 2 eV, so levels may lie further from one edge or both than is given, and one just inside the true gap may be missed. The edges' error also passes into the formation energies of charged states, and of those with a shallow or localised carrier."], "on_the_method": {"known_error": "Twenty donors' levels were 0.15 eV from measured ones on average, but the seven deeper than 0.1 eV were 0.4 off and the worst 1.4; formation energies were 0.5 eV off for Schottky and Frenkel pairs, nearly all in halides, and a like calculation of neutral oxygen vacancies was 0.8 eV off."}}, "run_times": {"this_property": ["Our DFT code, r²SCAN single point, 2 runs (28 atoms): 24 s (12 k-points) and 89 s (60 k-points) on 4 vCPUs (Intel Xeon).", "Our DFT code, r²SCAN single point with band energies, 3 runs (28 atoms): from 26 s (12 k-points, bands at 13 k-points) to 70 s (36 k-points, bands at 4 k-points) on 4 vCPUs, summing to 2.3 min.", "Our DFT code, HSE06 single point with band energies (28 atoms, 8 k-points, bands at 2 k-points): 3.4 min on 32 vCPUs (Intel Xeon).", "Our DFT code, r²SCAN DFPT Γ-point phonons, permittivity and Born charges with their ground state (28 atoms, 12 k-points, 72-point k-mesh for the field's response in a reduced basis): 9.1 min on 16 vCPUs (AMD EPYC).", "pydefect, finite-size charge corrections, 11 runs: 2 to 3 s each on 4 vCPUs, summing to 28 s.", "Its runs, timed or not, include those on the perfect crystal, and any on an element, but not those behind its hull of competing phases."]}}